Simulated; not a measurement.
{"formula": "Na2MnCr2Se6", "space_group": "C2/m", "property": "Bader charges", "method": {"name": "r²SCAN, with Bader's analysis of the density", "program": "our DFT code", "known_error": "In our tests on over 100 crystals, our DFT code's and VASP's mean charges of an element differed by 0.01 e in the median, and by about 0.3 e at most, in perchlorates, where our DFT code's match a calculation with all the electrons."}, "notes": ["A Bader charge is not an oxidation state: in a salt it's usually smaller, and in an alloy it also counts how the atoms share the space.", "Our own script averages the atoms' charges, and gives any maximum of the density on a bond between two like atoms of a non-metal or metalloid to those atoms.", "The remaining notes are on the crystal's structure and ground state.", "r²SCAN can choose the wrong magnetic order, or give one to a crystal that really has none."], "caution": "The crystal's structure or ground state is in some doubt; see the notes after the results.", "structure": {"cell": {"a": 6.389, "b": 11.05, "c": 7.239, "beta": 106.98}, "sites": [["Na", "4g", 0, 0.1656, 0], ["Mn", "2c", 0, 0, 0.5], ["Cr", "4h", 0, 0.3323, 0.5], ["Se", "4i", 0.2633, 0, 0.3011], ["Se", "8j", 0.2307, 0.1645, 0.6985]], "relaxed_in": "r²SCAN", "starting_structure": "a calculated one, made by putting other elements into a structure from the Materials Project or the Crystallography Open Database and relaxing it with the learned potential PET-OMat"}, "values": {"mean_charges_e": {"Na": 0.86, "Mn": 1.21, "Cr": 1.28, "Se": -0.91}, "mean_basin_volumes_Å3": {"Na": 9.8, "Mn": 10.4, "Cr": 10.6, "Se": 32.0}}, "ground_state": {"method": "r²SCAN", "program": "our DFT code", "energy_above_hull_meV_per_atom": 3, "magnetic_order": "ferromagnetic", "kind_of_order_is_decided_in_this_method": false}, "notes_on_the_results": {"notes": ["The remaining notes are on the crystal's structure and ground state.", "The magnetic order is undecided, since the lowest states are too close to rank with confidence.", "The gap depends on the order: in r²SCAN and on the same k-points, another state, with opposed spins and no net moment, has a gap that is 0.14 eV wider.", "Calculated moments can open a gap as narrow as this crystal's in one that is really a metal, as r²SCAN's do in TaSe₂, though a real gap may also be wider."]}, "run_times": {"this_property": ["Our DFT code, r²SCAN single point with Bader charges (11 atoms, 192 k-points, spin-polarised): 66 s on 16 vCPUs (Intel Xeon)."]}}